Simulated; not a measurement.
{"series": "the step Si–Si + H₂O → Si–OH + H–Si, at the O vacancy of amorphous SiO₂ in a stack of amorphous SiO₂ on amorphous InGaZnO₄, by its depth at interface 2, amorphous InGaZnO₄ over amorphous SiO₂", "what_changes": "its depth, and with it the local bonds and strain, which differ from site to site", "about": "These values are gathered from the members' own records, and the series may have further members that aren't given here. A pair of members is compared in the methods that have both. The methods disagree on it if two put it in opposite orders, each by more than any stated margin, and it's otherwise too close to tell if one is within that margin. Signs are counted likewise. A percentage is null where the mean size is within the margin. Agreement between methods doesn't show that they're right.", "quantities": [{"quantity": "the barrier from the start, in eV", "methods_and_checks": ["Plane-wave PAW DFT, with waves that fade out about a cutoff of 510 eV and end at 561, the one k-point (¼, ¼, ¼) and 0.01 eV of Gaussian smearing. A learned potential proposed each route, and r²SCAN and HSE06 each relaxed its ends and its elastic band, unless a member's note says otherwise. The other hybrids are single points on HSE06's path, and the other functionals on r²SCAN's. Each member has its own lowest route, so the partner atoms can differ, as well as what the series changes. A route has a start and an end. Each is this route's own local minimum, with the reactants or the products side by side, and their lowest form can lie well under it. A site alone was relaxed once from the clean stack's structure, with no search for lower forms. Against 10 measured activation energies of H₂'s reaction with dangling bonds and of the H's loss, with zero-point terms, HSE06 was 0.35 eV off on average (16% of their size). That missed our marks, but beat predicting no change between like cases. The others' mean misses were: HISS 0.36 eV (17%), r²SCAN 0.39 eV (18%). At the Si and Ge of a channel, its barriers counted from H₂ in the gas were on average 0.33 eV too low (21%), and its energies to free an H atom 0.48 eV too high (18%). Some of the measured barriers count from H₂ dissolved in the oxide, which could move that first error by 0.1 eV (6%) either way. Those are all in Si, SiGe, SiC or SiO₂, and no other material's, passivant's or step's energy was checked."], "members": [{"member": "at a depth of 1.3 Å (O99, which was bonded to four O)", "note": "In HSE06 and r²SCAN an atom over 5 Å away moves by over 0.4 Å between the ends, so the energies may include a change in the stack itself. The two paths differ in whether Zn44–O89 and Zn51–O103 change, so some of the functionals' spread may come from that.", "HSE06": 1.19, "HISS": 1.25, "r²SCAN": 1.19, "r²SCAN+rVV10": 1.17, "RPBE": 1.28}, {"member": "at a depth of 5.9 Å (O96, which was bonded to four O)", "note": "The two paths differ in whether In21–O82 changes, so some of the functionals' spread may come from that.", "HSE06": 1.96, "HISS": 2.09, "r²SCAN": 1.87, "r²SCAN+rVV10": 1.86, "RPBE": 2.0}], "agreement": {"margin": 0.05, "all methods": {"on_each_member's_sign": {"agree": 2, "disagree": 0}, "on_each_pair's_order": {"agree": 1, "disagree": 0}}, "HISS against HSE06": {"on_each_member's_sign": {"agree": 2, "disagree": 0}, "on_each_pair's_order": {"agree": 1, "disagree": 0}, "mean_difference": 0.095, "mean_absolute_difference_as_percent_of_the_mean_size": 6.0, "mean_absolute_difference_in_changes_between_members_as_percent_of_their_mean_size": 9.1}, "r²SCAN against HSE06": {"on_each_member's_sign": {"agree": 2, "disagree": 0}, "on_each_pair's_order": {"agree": 1, "disagree": 0}, "mean_difference": -0.045, "mean_absolute_difference_as_percent_of_the_mean_size": 2.9, "mean_absolute_difference_in_changes_between_members_as_percent_of_their_mean_size": 11.7}, "r²SCAN+rVV10 against HSE06": {"on_each_member's_sign": {"agree": 2, "disagree": 0}, "on_each_pair's_order": {"agree": 1, "disagree": 0}, "mean_difference": -0.06, "mean_absolute_difference_as_percent_of_the_mean_size": 3.8, "mean_absolute_difference_in_changes_between_members_as_percent_of_their_mean_size": 10.4}, "RPBE against HSE06": {"on_each_member's_sign": {"agree": 2, "disagree": 0}, "on_each_pair's_order": {"agree": 1, "disagree": 0}, "mean_difference": 0.065, "mean_absolute_difference_as_percent_of_the_mean_size": 4.1, "mean_absolute_difference_in_changes_between_members_as_percent_of_their_mean_size": 6.5}}}, {"quantity": "the reverse barrier, in eV", "methods_and_checks": ["Plane-wave PAW DFT, with waves that fade out about a cutoff of 510 eV and end at 561, the one k-point (¼, ¼, ¼) and 0.01 eV of Gaussian smearing. A learned potential proposed each route, and r²SCAN and HSE06 each relaxed its ends and its elastic band, unless a member's note says otherwise. The other hybrids are single points on HSE06's path, and the other functionals on r²SCAN's. Each member has its own lowest route, so the partner atoms can differ, as well as what the series changes. A route has a start and an end. Each is this route's own local minimum, with the reactants or the products side by side, and their lowest form can lie well under it. A site alone was relaxed once from the clean stack's structure, with no search for lower forms. Against 10 measured activation energies of H₂'s reaction with dangling bonds and of the H's loss, with zero-point terms, HSE06 was 0.35 eV off on average (16% of their size). That missed our marks, but beat predicting no change between like cases. The others' mean misses were: HISS 0.36 eV (17%), r²SCAN 0.39 eV (18%). At the Si and Ge of a channel, its barriers counted from H₂ in the gas were on average 0.33 eV too low (21%), and its energies to free an H atom 0.48 eV too high (18%). Some of the measured barriers count from H₂ dissolved in the oxide, which could move that first error by 0.1 eV (6%) either way. Those are all in Si, SiGe, SiC or SiO₂, and no other material's, passivant's or step's energy was checked."], "members": [{"member": "at a depth of 1.3 Å (O99, which was bonded to four O)", "note": "In HSE06 and r²SCAN an atom over 5 Å away moves by over 0.4 Å between the ends, so the energies may include a change in the stack itself. The two paths differ in whether Zn44–O89 and Zn51–O103 change, so some of the functionals' spread may come from that.", "HSE06": 2.16, "HISS": 2.43, "r²SCAN": 2.18, "r²SCAN+rVV10": 2.15, "RPBE": 1.74}, {"member": "at a depth of 5.9 Å (O96, which was bonded to four O)", "note": "The two paths differ in whether In21–O82 changes, so some of the functionals' spread may come from that.", "HSE06": 1.82, "HISS": 2.08, "r²SCAN": 1.85, "r²SCAN+rVV10": 1.86, "RPBE": 1.46}], "agreement": {"margin": 0.05, "all methods": {"on_each_member's_sign": {"agree": 2, "disagree": 0}, "on_each_pair's_order": {"agree": 1, "disagree": 0}}, "HISS against HSE06": {"on_each_member's_sign": {"agree": 2, "disagree": 0}, "on_each_pair's_order": {"agree": 1, "disagree": 0}, "mean_difference": 0.265, "mean_absolute_difference_as_percent_of_the_mean_size": 13.3, "mean_absolute_difference_in_changes_between_members_as_percent_of_their_mean_size": 2.9}, "r²SCAN against HSE06": {"on_each_member's_sign": {"agree": 2, "disagree": 0}, "on_each_pair's_order": {"agree": 1, "disagree": 0}, "mean_difference": 0.025, "mean_absolute_difference_as_percent_of_the_mean_size": 1.3, "mean_absolute_difference_in_changes_between_members_as_percent_of_their_mean_size": 2.9}, "r²SCAN+rVV10 against HSE06": {"on_each_member's_sign": {"agree": 2, "disagree": 0}, "on_each_pair's_order": {"agree": 1, "disagree": 0}, "mean_difference": 0.015, "mean_absolute_difference_as_percent_of_the_mean_size": 1.3, "mean_absolute_difference_in_changes_between_members_as_percent_of_their_mean_size": 14.7}, "RPBE against HSE06": {"on_each_member's_sign": {"agree": 2, "disagree": 0}, "on_each_pair's_order": {"agree": 1, "disagree": 0}, "mean_difference": -0.39, "mean_absolute_difference_as_percent_of_the_mean_size": 19.6, "mean_absolute_difference_in_changes_between_members_as_percent_of_their_mean_size": 17.6}}}, {"quantity": "the reaction energy, in eV", "methods_and_checks": ["Plane-wave PAW DFT, with waves that fade out about a cutoff of 510 eV and end at 561, the one k-point (¼, ¼, ¼) and 0.01 eV of Gaussian smearing. A learned potential proposed each route, and r²SCAN and HSE06 each relaxed its ends and its elastic band, unless a member's note says otherwise. The other hybrids are single points on HSE06's path, and the other functionals on r²SCAN's. Each member has its own lowest route, so the partner atoms can differ, as well as what the series changes. A route has a start and an end. Each is this route's own local minimum, with the reactants or the products side by side, and their lowest form can lie well under it. A site alone was relaxed once from the clean stack's structure, with no search for lower forms. Against 10 measured activation energies of H₂'s reaction with dangling bonds and of the H's loss, with zero-point terms, HSE06 was 0.35 eV off on average (16% of their size). That missed our marks, but beat predicting no change between like cases. The others' mean misses were: HISS 0.36 eV (17%), r²SCAN 0.39 eV (18%). At the Si and Ge of a channel, its barriers counted from H₂ in the gas were on average 0.33 eV too low (21%), and its energies to free an H atom 0.48 eV too high (18%). Some of the measured barriers count from H₂ dissolved in the oxide, which could move that first error by 0.1 eV (6%) either way. Those are all in Si, SiGe, SiC or SiO₂, and no other material's, passivant's or step's energy was checked."], "members": [{"member": "at a depth of 1.3 Å (O99, which was bonded to four O)", "note": "In HSE06 and r²SCAN an atom over 5 Å away moves by over 0.4 Å between the ends, so the energies may include a change in the stack itself. The two paths differ in whether Zn44–O89 and Zn51–O103 change, so some of the functionals' spread may come from that.", "HSE06": -0.97, "HISS": -1.19, "r²SCAN": -1.0, "r²SCAN+rVV10": -0.98, "RPBE": -0.46}, {"member": "at a depth of 5.9 Å (O96, which was bonded to four O)", "note": "The two paths differ in whether In21–O82 changes, so some of the functionals' spread may come from that.", "HSE06": 0.14, "HISS": 0.0, "r²SCAN": 0.02, "r²SCAN+rVV10": 0.0, "RPBE": 0.54}], "agreement": {"margin": 0.05, "all methods": {"on_each_member's_sign": {"agree": 1, "disagree": 0, "too_close_to_tell": 1}, "on_each_pair's_order": {"agree": 1, "disagree": 0}}, "HISS against HSE06": {"on_each_member's_sign": {"agree": 1, "disagree": 0, "too_close_to_tell": 1}, "on_each_pair's_order": {"agree": 1, "disagree": 0}, "mean_difference": -0.18, "mean_absolute_difference_as_percent_of_the_mean_size": 32.4, "mean_absolute_difference_in_changes_between_members_as_percent_of_their_mean_size": 7.2}, "r²SCAN against HSE06": {"on_each_member's_sign": {"agree": 1, "disagree": 0, "too_close_to_tell": 1}, "on_each_pair's_order": {"agree": 1, "disagree": 0}, "mean_difference": -0.075, "mean_absolute_difference_as_percent_of_the_mean_size": 13.5, "mean_absolute_difference_in_changes_between_members_as_percent_of_their_mean_size": 8.1}, "r²SCAN+rVV10 against HSE06": {"on_each_member's_sign": {"agree": 1, "disagree": 0, "too_close_to_tell": 1}, "on_each_pair's_order": {"agree": 1, "disagree": 0}, "mean_difference": -0.075, "mean_absolute_difference_as_percent_of_the_mean_size": 13.5, "mean_absolute_difference_in_changes_between_members_as_percent_of_their_mean_size": 11.7}, "RPBE against HSE06": {"on_each_member's_sign": {"agree": 2, "disagree": 0}, "on_each_pair's_order": {"agree": 1, "disagree": 0}, "mean_difference": 0.455, "mean_absolute_difference_as_percent_of_the_mean_size": 82.0, "mean_absolute_difference_in_changes_between_members_as_percent_of_their_mean_size": 9.9}}}]}